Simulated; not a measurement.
{"step": "SiHBr2* → SiHBr* + Br*", "face": "ZrSi₂(021)", "about": "Part of a network of reactions for the thermal atomic layer deposition of ZrSi2 on itself. The slab was cut from the crystal at rev-vdW-DF2's lattice (a = 3.698, b = 14.789, c = 3.674 Å), and is 8.9 Å thick, with its lowest 56% of atoms held and Si outermost. In rev-vdW-DF2 it had the lowest surface energy, by only 2.8%, of 36 endings of 9 low-index faces that aren't polar, each in its smallest cell, at chemical potentials midway between those of the film's equilibria with its two neighbouring solids. In rev-vdW-DF2's tests of this slab with Cl, CO and an adatom, a finer k-mesh than the energies' moved an energy of adsorption by up to 0.02 eV (1.3%), a wider cell (where the site was the same) by 0.03 eV (2.3%), and more held layers by 0.10 eV (7.1%), where the percentages are of those energies' mean size. By rev-vdW-DF2's static energies this ending would take up more Si even at the film's Si-poor limit, so a lone fragment here binds to a face that would probably be partly covered.", "method": "Plane-wave PAW DFT in our DFT code. rev-vdW-DF2 made the structures and vibrations, from starts that learned potentials proposed, and r²SCAN+rVV10, optB88-vdW and RPBE are single points on those structures. optB88-vdW is close kin to rev-vdW-DF2, so their agreement shows little, and RPBE has no dispersion, so it binds large fragments too weakly. A star marks what is adsorbed. Each fragment is alone in its cell on a clean face, where a film that grows is crowded and rough. Energies are electronic, with no zero-point energy unless they say so. The slab is Zr18Si36, with its lowest 30 atoms held, in a cell of 0.92 nm² by 25 Å, with a dipole correction. Its k-mesh is 2×2 shifted for structures and 3×3 for energies, which are extrapolated from a Gaussian smearing of 0.2 eV. Each energy had a search for lower electronic states. rev-vdW-DF2's also tested for a magnet, and the other methods have spin only where it found one. Wavenumbers are with the slab held still, so by the reduced mass the stretch of a bond to one of its atoms is too low, by up to about half where that atom is much the lighter. Reactants and products are each at their lowest found, and apart, from runs that aren't among those timed here. Atoms count as bonded within 1.22 times the sum of their covalent radii plus 0.1 Å, and hollows of different stacking aren't told apart.", "search": "The learned potential PET-MAD began 18 scans and 40 guesses with the bonds half made, and refined the lowest, which it also tried at 24 other places. Another learned potential climbed from 32 copies of the lowest tops. DFT tried 3 of the lowest paths, and a lower one may exist. Moves between sites and conformers are taken to be faster than the step. One calculator jumped between all these structures, which is the likely cause of any warning on its trajectory's energy.", "known_errors": ["Against 15 barriers of small molecules on Ru, Rh, Ir and NiAl, derived from measurements (three are those of functionals that match molecular beams, one of them RPBE), the mean absolute error was 0.41 eV (46% of the mean size) in rev-vdW-DF2, 0.50 (55%) in r²SCAN+rVV10, 0.35 (39%) in optB88-vdW and 0.16 (18%) in RPBE. On average rev-vdW-DF2 put the 7 from the gas 0.56 eV (77%) too low, the 5 splittings on the surface 0.29 eV (31%) too low and the 3 recombinations 0.28 eV (22%) too high. In rev-vdW-DF2, 29 differences between them of over 0.2 eV (0.87 on average) were 58% off, and 86% had the right sign. So rev-vdW-DF2 missed our pass mark (0.2 eV and 25%, with differences under 50% off and 85% right in sign). RPBE met it. Trends between faces are barely tested. No measured case had a halogen, a precursor or a large ligand, or was on Mo or a silicide.", "A random 162 steps were searched again on PET-MAD alone, about three times as hard and from another seed. In rev-vdW-DF2 its top was over 0.1 eV lower (about 14% of a typical barrier) in 24, and that much higher in 11. Only 10 of the lower ones were converged saddles that lead to the products, and those were at most 0.5 eV lower.", "As a test of the program alone, VASP made r²SCAN+rVV10 single points on the same structures for 1099 steps of smaller fragments without spin. Its barriers differed from our DFT code's by a mean 0.004 eV (0.6% of their mean size), and by at most 0.03."], "outcome": "The top is a saddle that was converged on DFT's forces, with a negative curvature along its mode. DFT relaxations from its two sides gave the structures before and after it. Those could stop at 0.05 eV/Å, so either may be a shelf and no true minimum.", "top_above_the_reactants_eV": {"rev-vdW-DF2": 0.46, "r²SCAN+rVV10": 0.52, "optB88-vdW": 0.57, "RPBE": 0.61, "range": "0.15 eV, 28% of their mean size (0.11 eV without RPBE)"}, "reaction_energy_eV": {"rev-vdW-DF2": -0.74, "r²SCAN+rVV10": -0.84, "optB88-vdW": -0.68, "RPBE": -0.67, "range": "0.17 eV, 23% of their mean size (0.16 eV without RPBE)", "signs": "agree"}, "rates": {"about": "By transition-state theory, at kT/h over the highest in free energy of the top and the two sides, with no tunnelling, diffusion or count of equivalent paths. Where two fragments meet, a constant is per site, and is to be multiplied by both coverages. The adsorbate's atoms vibrate harmonically on a rigid slab, with imaginary modes and those under 50 cm⁻¹ raised to that, which understates the entropy of what is loosely bound.", "°C": [200, 300, 400], "forward": {"rev-vdW-DF2_zero_point_change_to_the_top_eV": -0.05, "rev-vdW-DF2_prefactor_over_the_top_at_300_°C_per_s": "4.6e+12", "log10_rate_constant_per_s": {"rev-vdW-DF2": [8.2, 9.0, 9.6], "r²SCAN+rVV10": [7.6, 8.5, 9.1], "optB88-vdW": [7.0, 8.1, 8.8], "RPBE": [6.6, 7.7, 8.5], "range": [1.6, 1.3, 1.1], "range_without_RPBE": [1.2, 0.9, 0.8]}}, "backward": {"rev-vdW-DF2_zero_point_change_to_the_top_eV": -0.03, "rev-vdW-DF2_prefactor_over_the_top_at_300_°C_per_s": "3.7e+12", "log10_rate_constant_per_s": {"rev-vdW-DF2": [0.0, 2.2, 3.8], "r²SCAN+rVV10": [-1.7, 0.8, 2.6], "optB88-vdW": [-0.5, 1.8, 3.4], "RPBE": [-0.8, 1.5, 3.2], "range": [1.7, 1.4, 1.2], "range_without_RPBE": [1.7, 1.4, 1.2]}}}, "in_rev-vdW-DF2": {"apart": {"SiHBr2*": "Si to 1 Si and 1 Zr; H to 1 Zr", "Br*": "Br to 1 Si and 1 Zr", "SiHBr*": "Si to 2 Si and 1 Zr"}, "along_the_path": {"before": {"eV_against_the_top_on_the_structures_mesh": -0.02, "parting_Br1–Si2_Å": 2.47, "bonded": "Br to 1 Si and 1 Zr; Si to 1 Si and 1 Zr; H to 1 Zr"}, "top": {"eV_against_the_top_on_the_structures_mesh": 0.0, "parting_Br1–Si2_Å": 2.86, "bonded": "Br to 1 Si and 1 Zr; Si to 1 Si and 1 Zr; H to 1 Zr"}, "after": {"eV_against_the_top_on_the_structures_mesh": -1.21, "parting_Br1–Si2_Å": 4.55, "bonded": "Br to 1 Si and 1 Zr; Si to 2 Si and 2 Zr; H to 1 Zr"}}, "at_the_top": {"bonds_to_the_slab_Å": {"Br1–Si(s)": [2.48], "Br1–Zr(s)": [2.95], "Si2–Si(s)": [2.27], "Si2–Zr(s)": [2.8], "H3–Zr(s)": [2.09]}, "own_bonds_Å": {"Br1–Si2": 2.86, "Si2–H3": 1.6, "Si2–Br4": 2.23}, "bader_charge_e": -0.81, "bader_charges_e": {"Br1": -0.55, "Si2": 0.96, "H3": -0.61, "Br4": -0.61}, "work_function_eV": {"clean": 4.95, "with_it": 4.58}, "d_band_centre_of_the_bonded_atoms_when_clean_eV": 1.3, "largest_move_of_a_slab_atom_Å": 0.4, "wavenumbers_cm-1": "26i 21 40 68 72 109 152 243 437 473 1150 1417", "structure_Å": "Br1 0.00 0.00 1.39; Si2 0.26 -2.84 1.14; H3 1.83 -2.85 0.83; Br4 0.36 -3.36 3.30; Zr(s) -1.22 1.02 -1.09; Si(s) 1.13 -0.47 -0.76; Zr(s) 1.71 -3.12 -1.24; Si(s) -1.12 -3.55 -0.51"}}, "run_times": ["a search for a fragment's poses with the learned potential PET-MAD (58 atoms): 255 s on 16 vCPUs (AMD EPYC).", "a search for a step's saddles with the learned potential PET-MAD (58 atoms): 711 s on 16 vCPUs (AMD EPYC).", "rev-vdW-DF2 search for a saddle and its ends in our DFT code, with the learned potential PET-MAD choosing the steps (58 atoms): 509 s on 16 vCPUs (Intel Xeon).", "rev-vdW-DF2 relaxation of a slab in our DFT code (54 atoms): 18 s on 16 vCPUs (AMD EPYC).", "rev-vdW-DF2 single point on a slab in our DFT code, with a search for lower electronic states, 3 runs (54 to 58 atoms): 11 to 150 s each on 16 vCPUs (AMD EPYC, Intel Xeon).", "r²SCAN+rVV10 single point on a slab in our DFT code, with a search for lower electronic states, 2 runs (54 to 58 atoms): 105 to 265 s each on 16 vCPUs (Intel Xeon).", "optB88-vdW single point on a slab in our DFT code, with a search for lower electronic states, 2 runs (54 to 58 atoms): 49 to 50 s each on 16 vCPUs (Intel Xeon).", "RPBE single point on a slab in our DFT code, with a search for lower electronic states, 2 runs (54 to 58 atoms): 15 to 16 s each on 16 vCPUs (AMD EPYC).", "searches for saddles and their ends with a learned potential, and not DFT (58 atoms): 22 s on one shared H100.", "rev-vdW-DF2 force constants of an adsorbate by finite differences in our DFT code (58 atoms): 345 s on 16 vCPUs (Intel Xeon)."]}